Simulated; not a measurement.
{"reaction": "SiCl3(dmp) → SiCl3 + dmp", "what": "Loss of dmp from trichloro(3-dimethylaminopropyl)silane as a radical, in the gas", "ligands": {"dmp": "3-dimethylaminopropyl"}, "about": "Each species is calculated as one uncharged molecule in vacuum, in its lowest form found, whatever its form in a real solid, liquid or vapour. Molecules are chosen to fill series, and some have never been made.", "series": ["Loss of dmp from MCl3(dmp) as a radical, in the gas", "Loss of X from SiCl3X as a radical, in the gas", "Loss of dmp from Si(dmp)Z3 as a radical, in the gas"], "method": {"program": "The DFT code, in Gaussian basis sets, with all electrons and scalar relativity (X2C).", "structures": "Shapes, conformers and spins were searched with the learned potential OrbMol-v2. The lowest few of each spin were then relaxed in PBE0-D3(BJ), which also gave the harmonic vibrations. That used x2c-TZVPPall on C and H, and the energies' basis on other atoms.", "energies": "Single points on those structures, each with a search for lower electronic states, in x2c-TZVPPall (quadruple zeta from K on) with added diffuse functions, and with no counterpoise correction. Open shells are unrestricted, and so is a singlet where that lowers it. Each species has the spin that is lowest in ωB97M-V, which is the main method. ωB97M(2) is a double hybrid.", "CCSD(T)": "On restricted Hartree–Fock orbitals, in x2c-TZVPPall, plus MP2's change on going to x2c-QZVPPall with added diffuse functions. Hf to Hg instead have cc-pwCVTZ-PP and cc-pwCVQZ-PP, with core potentials. The valence is correlated, with any shells just under it, and the rest is frozen. It isn't extrapolated to a complete basis.", "thermal_terms": "An ideal gas at 1 bar, of rigid rotors with PBE0-D3(BJ)'s unscaled harmonic vibrations. The entropy of modes under about 100 cm⁻¹ is damped by Grimme's formula. Only one conformer counts, so entropies and free energies of floppy molecules are rough. All the methods share these terms, and the spin–orbit shift.", "charges_and_bond_orders": "Intrinsic charges and spin populations come from the DFT code's own form of intrinsic atomic orbitals, and bond orders are Wiberg–Mayer indices in similar orbitals.", "spin_orbit_coupling": "Only degenerate radicals' first-order lowering is counted, from their PBE0 orbitals, or for a free atom from the DFT code's built-in PBE atom."}, "check_against_measurements": "This reaction counts as unchecked, as the check had too few cases like it. On 36 measured main-group bond enthalpies (nearly all to H, halogens or alkyls, and none of them to Ga or In), ωB97M-V is off by a mean of 10 kJ/mol (3.1%), and passes the marks that were set beforehand.", "check_of_the_search": "Of 139 random reactions that were searched again, with 2.5 times the effort and other random starts, 0 of 263 species and 2 of 32 saddles came out over 4 kJ/mol lower. The largest fall in a barrier was 41 kJ/mol (13%). The reaction enthalpies moved by a mean of 0.1 kJ/mol (0.04%). That leaves out 1 whose repeat hadn't ended.", "products_less_reactants": {"enthalpy_at_298_K_kJ_per_mol": {"ωB97M-V": 394.8, "PBE0-D3(BJ)": 369.4, "r²SCAN-D4": 349.2, "ωB97M(2)": 396.1, "CCSD(T)": 388.3}, "agreement": "The 5 values agree on its sign. They span 47 kJ/mol, or 12% of ωB97M-V's.", "its_parts_kJ_per_mol": {"ωB97M-V electronic energy": 410.2, "spin–orbit shift": 0.0, "PBE0-D3(BJ) zero-point energy": -18.5, "heating to 298 K": 3.1}, "PBE0-D3(BJ)_entropy_at_298_K_J_per_mol_K": 214, "ωB97M-V_Gibbs_energy_at_1_bar_kJ_per_mol": {"298 K": 331, "500 K": 286, "700 K": 241}, "D3(BJ)_dispersion's_part_of_PBE0's_value_kJ_per_mol": 24.6}, "the_broken_bond_in_PBE0-D3(BJ)": {"ligand": "dmp", "binds": "by 1 of its 2 possible donor atoms", "distances_Å": {"Si–C": 1.86, "Si–N": 3.064}, "sum_of_those_bonds'_orders": 0.92, "relaxed_force_constant_N_per_m": 287, "ligand's_intrinsic_charge_e": -0.19, "ligand's_Bader_charge_e": -0.6, "electronic_energy_to_part_the_unrelaxed_fragments_kJ_per_mol": 430, "their_relaxation_afterwards_kJ_per_mol": {"the rest": -6, "the ligand": -40}}, "ceilings_on_the_rate": {"method": "A rough ceiling, as no path was searched: the equilibrium constant, times the rate at which the two products would rejoin if every collision of hard spheres 5 Å across did so, and at most kT/h. A barrier to rejoining, a change of spin or the need to line up makes the real rate lower, perhaps by powers of ten. It's the forward rate alone, in the high-pressure limit, so a small molecule at a reactor's pressure can be far slower, and a surface far faster. The rates aren't checked against measurements, and an error of 10 kJ/mol changes one 8-fold at 300 °C. The methods share their entropies, whose error can be tenfold too, and isn't in the spread.", "200 °C": {"log10_of_the_rate_per_s": {"ωB97M-V": -22.5, "PBE0-D3(BJ)": -19.7, "r²SCAN-D4": -17.5, "ωB97M(2)": -22.6, "CCSD(T)": -21.8}, "spread_across_methods_in_powers_of_ten": 5.2, "in_ωB97M-V": {"set_by": "the products' parting", "ΔH_kJ_per_mol": 394, "log10_of_the_prefactor_of_exp(−ΔH/RT)_per_s": 21.0}}, "300 °C": {"log10_of_the_rate_per_s": {"ωB97M-V": -14.9, "PBE0-D3(BJ)": -12.6, "r²SCAN-D4": -10.7, "ωB97M(2)": -15.0, "CCSD(T)": -14.3}, "spread_across_methods_in_powers_of_ten": 4.3, "in_ωB97M-V": {"set_by": "the products' parting", "ΔH_kJ_per_mol": 394, "log10_of_the_prefactor_of_exp(−ΔH/RT)_per_s": 21.0}}, "400 °C": {"log10_of_the_rate_per_s": {"ωB97M-V": -9.5, "PBE0-D3(BJ)": -7.5, "r²SCAN-D4": -6.0, "ωB97M(2)": -9.6, "CCSD(T)": -9.0}, "spread_across_methods_in_powers_of_ten": 3.6, "in_ωB97M-V": {"set_by": "the products' parting", "ΔH_kJ_per_mol": 393, "log10_of_the_prefactor_of_exp(−ΔH/RT)_per_s": 21.0}}}, "species": [{"species": "SiCl3(dmp)", "name": "trichloro(3-dimethylaminopropyl)silane", "formula": "C5H12Cl3NSi", "spin": "singlet", "starts_relaxed": {"by the learned potential": 32, "by DFT, until clearly higher": 3}, "in_PBE0-D3(BJ)": {"bonds_to_the_centre": [{"ligand": "Cl", "count": 2, "distances_Å": {"Si–Cl": 2.043}, "bond_order": 0.89, "relaxed_force_constant_N_per_m": 278, "ligand's_intrinsic_charge_e": -0.31}, {"ligand": "Cl", "count": 1, "distances_Å": {"Si–Cl": 2.065}, "bond_order": 0.85, "relaxed_force_constant_N_per_m": 241, "ligand's_intrinsic_charge_e": -0.34}, {"ligand": "dmp", "count": 1, "binds": "by 1 of its 2 possible donor atoms", "distances_Å": {"Si–C": 1.86, "Si–N": 3.064}, "sum_of_those_bonds'_orders": 0.92, "relaxed_force_constant_N_per_m": 287, "ligand's_intrinsic_charge_e": -0.19}], "angles_degrees": {"C–Si–Cl": [104, 115, 117], "Cl–Si–Cl": [103, 105, 111]}, "centre's_charge_e": {"intrinsic": 1.14, "Bader": 2.89}, "dipole_moment_D": 3.6, "highest_filled_level_eV": -6.71, "orbital_gap_eV": 6.34, "zero_point_energy_kJ_per_mol": 458.3, "entropy_at_298_K_J_per_mol_K": 475, "strongest_harmonic_infrared_bands_[cm⁻¹,km/mol]": [[540, 200], [592, 138], [699, 61], [2953, 66], [2963, 216]], "atoms_Å": "Si 0.000 0.000 0.000; Cl 0.175 -1.273 -1.588; Cl -1.955 0.211 0.557; Cl 0.485 1.860 -0.755; C 1.240 -0.280 1.358; C 1.562 -1.692 1.827; C 0.356 -2.417 2.389; N -0.640 -2.667 1.365; C -0.296 -3.806 0.542; C -1.961 -2.842 1.927; H 2.145 0.206 0.980; H 0.898 0.338 2.196; H 1.996 -2.265 1.004; H 2.334 -1.640 2.599; H -0.102 -1.792 3.160; H 0.668 -3.353 2.883; H -1.012 -3.899 -0.275; H 0.691 -3.681 0.100; H -0.302 -4.745 1.121; H -2.026 -3.733 2.572; H -2.690 -2.949 1.123; H -2.236 -1.967 2.515"}}, {"species": "SiCl3", "name": "silicon trichloride", "formula": "Cl3Si", "spin": "doublet", "⟨S²⟩_in_ωB97M-V": 0.752, "starts_relaxed": {"by the learned potential": 16, "by DFT, until clearly higher": 3}, "in_PBE0-D3(BJ)": {"bonds_to_the_centre": [{"ligand": "Cl", "count": 3, "distances_Å": {"Si–Cl": 2.043}, "bond_order": 0.97, "relaxed_force_constant_N_per_m": 277, "ligand's_intrinsic_charge_e": -0.28}], "angles_degrees": {"Cl–Si–Cl": [109]}, "centre's_charge_e": {"intrinsic": 0.83, "Bader": 2.2}, "centre's_intrinsic_spin_population": 0.73, "dipole_moment_D": 0.56, "highest_filled_level_eV": -7.11, "orbital_gap_eV": 3.62, "zero_point_energy_kJ_per_mol": 13.2, "entropy_at_298_K_J_per_mol_K": 320, "strongest_harmonic_infrared_bands_[cm⁻¹,km/mol]": [[162, 2], [237, 5], [470, 19], [586, 336]], "atoms_Å": "Si 0.000 0.000 0.000; Cl 1.492 -1.090 -0.872; Cl 0.584 1.951 0.158; Cl -0.384 -0.747 1.862"}}, {"species": "dmp", "name": "3-dimethylaminopropyl radical", "formula": "C5H12N", "smiles": "[CH2]CCN(C)C", "spin": "doublet", "⟨S²⟩_in_ωB97M-V": 0.753}], "run_times": ["search over shapes, conformers and spins, with the learned potential OrbMol-v2, 3 runs (4 to 22 atoms): 11 to 204 s each on 4 vCPUs (AMD EPYC).", "PBE0-D3(BJ) relaxations and vibrations, in the DFT code, 2 runs (18 to 22 atoms): 72 to 451 s each on 8 vCPUs (AMD EPYC).", "single points in four functionals, with PBE0's charges and bond orders, in the DFT code, 2 runs (18 to 22 atoms): 45 to 160 s each on 8 vCPUs (AMD EPYC).", "PBE0-D3(BJ) relaxations and vibrations, in the DFT code (4 atoms): 69 s on 4 vCPUs (AMD EPYC).", "single points in four functionals, with PBE0's charges and bond orders, in the DFT code (4 atoms): 15 s on 4 vCPUs (AMD EPYC).", "CCSD(T) in a triple-zeta basis, and MP2 in a quadruple-zeta one, in the DFT code (22 atoms): 672 s on 32 vCPUs (AMD EPYC).", "CCSD(T) in a triple-zeta basis, and MP2 in a quadruple-zeta one, in the DFT code (4 atoms): 19 s on 8 vCPUs (AMD EPYC).", "CCSD(T) in a triple-zeta basis, and MP2 in a quadruple-zeta one, in the DFT code (18 atoms): 506 s on 16 vCPUs (AMD EPYC).", "PBE0-D3(BJ) single points of the two unrelaxed fragments, in the DFT code (4 atoms): 6 s on 8 vCPUs (AMD EPYC)."]}